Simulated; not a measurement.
{"formula": "VGa3", "space_group": "I4/mmm", "property": "optical response and colour of a metal", "method": {"name": "r²SCAN", "program": "dft", "known_error": "In our tests on 21 metals, its reflectance near 633 nm missed the measured one by 4 percentage points in the median, but by 19 to 28 in copper, TiN and AuAl₂, and in an earlier test by 38 in VN."}, "notes": ["The spectrum is that of independent particles, without local fields or spin–orbit coupling. The free electrons' damping isn't calculated, but taken as 0.1 eV. The transitions between bands are smeared by 0.1 eV, and their lifetimes, which would smooth peaks and dips, are left out.", "A reflectance is a flat surface's at normal incidence, and the colour is that of its mirror reflection in daylight. They and ε are means over polarisations. The film is free-standing and has that mean ε, and the sunlight is AM1.5G. The sphere is far smaller than the wavelength, and a value for a range is a mean over photon energy. The dip is the lowest clear local minimum from 390 to 750 nm, and its place is only rough."], "caution": "Some of these results are doubtful; see the notes after them.", "structure": {"cell": {"a": 3.699, "c": 8.411}, "sites": [["V", "2a", 0, 0, 0], ["Ga", "2b", 0, 0, 0.5], ["Ga", "4d", 0, 0.5, 0.25]], "relaxed_in": "r²SCAN", "starting_structure": "a calculated one from the Alexandria database"}, "values": {"unscreened_plasma_energy_of_free_electrons_eV": null, "polarisation_of_plasmon_and_onset": "none, as they are those of the mean ε", "lowest_plasmon_eV": null, "interband_onset_eV": null, "reflectance_percent": {"450 nm": 56, "550 nm": 55, "633 nm": 52, "650 nm": 52}, "permittivity_at_633_nm": {"ε1": 22, "ε2": 21}, "dip_in_reflectance": {"wavelength_nm": 400, "reflectance_percent": 51}, "interband_ε2": {"0.5 eV": 15, "0.75 eV": 15, "1 eV": 15, "1.25 eV": 16, "1.5 eV": 26, "2 eV": 20, "3 eV": 24, "5 eV": 20}, "colour_CIELAB": {"L*": 79, "a*": -2, "b*": -1, "C*": 2}, "sunlight_absorbed_by_an_opaque_piece_percent": 47, "daylight_through_a_10_nm_film_percent": 15, "width_of_hyperbolic_range_eV": 0.0, "absorption_of_a_small_sphere_in_water_um2_per_um3": {"400 to 700 nm": 6.4, "700 to 1350 nm": 2.0}, "mean_interband_ε2_from_800_to_2500_nm": 17}, "ground_state": {"method": "r²SCAN", "program": "dft", "energy_above_hull_meV_per_atom": 74, "magnetic_order": "none"}, "notes_on_the_results": {"notes": ["In this method it is a semimetal, whose few free carriers depend on how the Fermi level is smeared. Their plasma energy comes out about 1.4 eV (1.3 across c and 1.6 along c), which is too rough to count as a value, and the plasmon gets none either.", "Up to 8 eV, the mean ε₂ of the transitions between bands has local peaks of 27 at 1.6 eV, 32 at 2.5 eV and 36 at 3.8 eV. It is already over 1 at 0.3 eV, the lowest energy that is looked at, so no onset is given.", "At 633 nm, depending on the polarisation, it reflects 51% across c and 54% along c, a contrast of 3 points.", "The absorption of a small sphere of it in water has no strong, clear peak between 0.5 and 5 eV, but rises to 25 μm² per μm³ by 5 eV. The sphere's plasmon needs ε₁ near −3.5 and a small ε₂.", "From 3.83 eV to 4.36 eV, ε₁ is negative for one polarisation and positive for another. But to count as hyperbolic it has to be larger in size than ε₂ in both, and no such range is 0.05 eV wide. Within that stretch it comes nearest at 4.09 eV, where ε is −7.9 + 30i across c and 8.7 + 34i along c.", "The remaining notes are on the crystal's structure and ground state.", "The ground state's bands, in r²SCAN, touch or overlap only slightly, and that functional can close a real gap."]}, "run_times": {"this_property": ["r²SCAN single point with independent-particle optics (4 atoms, 1,125 k-points, 51 bands, k·p interpolation between the k-points): 23 s on 4 vCPUs (AMD EPYC)."]}}